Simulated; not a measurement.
{"formula": "YNi2B2C", "space_group": "I4/mmm", "property": "surface energy and work function", "of": {"face": "(1 1 2)", "termination": "B, with YNi2C at 0.64 Å beneath it as cut"}, "method": {"name": "r²SCAN on a slab", "program": "dft", "known_error": "In our r²SCAN tests, work functions were 0.2 eV too low on average and up to 0.7 (37 faces of 16 crystals), and five elements' mean surface energies within 21% of measurement; compounds' are untested."}, "notes": ["The slab has no spin, so any moment that Ni would take up at the face is left out.", "The surface stress is rough: in our test on one face of a metal, it went from 0.8 to 1.9 N/m with the mesh and the thickness.", "The slab is bare and stoichiometric. A learned potential (PET-OMat) chose its cut and starting positions, from which r²SCAN relaxed it. A reconstruction may have been missed, and no other thickness was tried."], "values": {"surface_energy_J_per_m2": 1.67, "work_function_eV": 3.99, "tensile_surface_stress_averaged_over_directions_N_per_m": 1.9, "outer_atoms_move_out_from_slab_middle_A": {"B": -0.19}}, "structure": {"cell": {"a": 3.519, "c": 10.404}, "sites": [["Y", "2a", 0, 0, 0], ["Ni", "4d", 0, 0.5, 0.25], ["B", "4e", 0, 0, 0.3565], ["C", "2b", 0, 0, 0.5]], "relaxed_in": "r²SCAN", "starting_structure": "a calculated one from the Materials Project", "slab": {"atoms": 30, "thickness_A": 11.2, "surface_cell": {"a": 4.98, "b": 5.77, "gamma": 90.0}}}, "ground_state": {"method": "r²SCAN", "program": "dft", "energy_above_hull_meV_per_atom": 0, "magnetic_order": "none"}, "notes_on_the_results": {"notes": ["The cut breaks 13.9 Ni–B (2.08 Å), 13.9 Y–Ni (3.14 Å), 7.0 Ni–Ni (2.49 Å), 7.0 Y–C (2.49 Å) and 7.0 Y–Y (3.52 Å) bonds per nm², besides 13.9 Y–B (2.90 Å) contacts, for the two new faces together."]}, "run_times": {"this_property": ["The learned potential PET-OMat, first guess at the structure, which DFT may not use (6 atoms): 8 s on 4 vCPUs (Intel Xeon).", "The learned potential PET-OMat, screening and relaxations of candidate slabs, 3 runs (at most 112 atoms): from 41 s (1 face) to 3.0 min (12 faces) on 16 vCPUs, summing to 4.9 min.", "r²SCAN relaxation in a fixed cell, 4 runs (cell with vacuum): from 13 s (18 atoms, 121 k-points, 5 steps) to 93 s (30 atoms, 121 k-points, 6 steps) on 16 vCPUs (AMD EPYC), summing to 3.5 min.", "r²SCAN single point, 5 runs: from 17 s (18 atoms, 256 k-points, cell with vacuum) to 1.8 min (30 atoms, 256 k-points, cell with vacuum) on 16 vCPUs (AMD EPYC), summing to 4.8 min.", "r²SCAN single point, 3 runs (6 atoms): from 31 s (3,328 k-points) to 86 s (3,190 k-points) on 4 vCPUs (AMD EPYC), summing to 2.7 min.", "Together these used 3.7 vCPU-hours.", "These runs were for 4 cuts of its faces together."]}}